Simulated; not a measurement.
{"formula": "CrAs2", "space_group": "C2/m", "property": "band gap", "method": {"name": "HSE06, without phonons or spin–orbit coupling", "program": "dft", "known_error": "In our tests HSE06 gave no result for about one crystal in 500."}, "notes": ["The remaining notes are on the crystal's structure and ground state.", "A real form can lie above another if it is made at high pressure or temperature. DFT can also misrank two forms, as r²SCAN puts rutile above anatase, and hcp Co above bcc.", "r²SCAN puts the magnetic metals Cr, Fe and Co too low in energy beside many of their compounds, so one that has been made can seem unstable, most of all where that element is among its competing phases.", "r²SCAN can give a metal moments that are too large, or that the real one lacks, and can choose the wrong order."], "caution": "The crystal's structure or ground state is in some doubt; see the notes after the results.", "structure": {"cell": {"a": 8.974, "b": 3.434, "c": 7.483, "beta": 120.58}, "sites": [["Cr", "4i", 0.1598, 0, 0.2034], ["As", "4i", 0.1483, 0, 0.5363], ["As", "4i", 0.4045, 0, 0.0948]], "relaxed_in": "r²SCAN", "starting_structure": "a calculated one from the Materials Project"}, "values": {"band_gap_eV": null}, "ground_state": {"method": "r²SCAN", "program": "dft", "energy_above_hull_meV_per_atom": 184, "band_gap_eV": 0.0, "magnetic_order": "antiferromagnetic"}, "notes_on_the_results": {"notes": ["HSE06 gave no result. The run of HSE06 didn't finish.", "The remaining notes are on the crystal's structure and ground state.", "The crystal lies 184 meV per atom above another structure of this formula, one built by analogy with a form of CrSb₂, in space group Pnnm."]}, "run_times": {"this_property": ["HSE06 single point with band energies, unfinished (12 atoms, 96 k-points, bands at 9 k-points, spin-polarised): 5.0 h on 16 vCPUs (AMD EPYC).", "HSE06 single point, unfinished (12 atoms, 96 k-points, spin-polarised): 5.0 h on 16 vCPUs (Intel Xeon).", "Together these used 160 vCPU-hours."]}}